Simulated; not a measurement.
{"formula": "IrSn4", "space_group": "I4_1/acd", "property": "vacancy", "of": {"defect": "Sn vacancy", "charge": 0}, "method": {"name": "r²SCAN supercell, relaxed in a fixed cell", "program": "dft", "known_error": "In 25 pure metals the vacancy's energy was 0.3 eV from the measured one on average and up to 1.1 eV off; no alloy or metallic compound was checked, and of magnetic compounds only two oxides, whose O vacancies were 0.3 and 0.9 eV too high."}, "notes": ["It is in a supercell of 80 atoms that repeats every 12.4 Å.", "The values leave out spin–orbit coupling.", "The remaining notes are on the crystal's structure and ground state.", "A real form can lie above another if it is made at high pressure or temperature. DFT can also misrank two forms, as r²SCAN puts rutile above anatase, and hcp Co above bcc.", "r²SCAN puts grey tin, the reference for Sn, about 0.1 eV per atom too far below white tin, the metal (against the real difference in Mehl et al., arXiv:2010.07168). So a metal's formation energy can be about 0.1 eV too high for each Sn atom, as our fit to measured intermetallics also finds, with a wide scatter. That changes its energy above the hull only where elemental Sn is a competing phase."], "caution": "Some of these results are doubtful; see the notes after them.", "structure": {"origin_choice": 2, "cell": {"a": 6.331, "c": 23.149}, "sites": [["Ir", "8b", 0, 0.25, 0.125], ["Sn", "32g", 0.1767, 0.0743, 0.4386]], "relaxed_in": "r²SCAN", "starting_structure": "a measured one from the Crystallography Open Database"}, "values": {"formation_energy_with_its_atom_put_in_its_element_eV": 1.61, "the_same_with_no_atom_moved_eV": 1.97, "element_as": "grey Sn (space group Fd-3m)", "change_of_net_moment_muB": 0.0}, "ground_state": {"method": "r²SCAN", "program": "dft", "energy_above_hull_meV_per_atom": 29, "magnetic_order": "none"}, "notes_on_the_results": {"notes": ["Relaxing moves the nearest atoms: 2 Ir by 0.17 Å outwards on average; 7 Sn by between 0.25 Å inwards and 0.21 Å outwards.", "A learned potential (PET-OMat) gave DFT its first guess, and found no other low minimum by pushing the atoms around this vacancy.", "The crystal lies above a mixture that has elemental Sn, so Sn's chemical potential in it may be above the element's, which would raise the energy by as much.", "The remaining notes are on the crystal's structure and ground state.", "Another structure of this formula, one built by analogy with a form of RhSn₄, in space group P3_121, lies 16 meV per atom below the crystal."]}, "run_times": {"this_property": ["The learned potential PET-OMat, relaxations of a supercell with a vacancy (79 atoms, 1 defect position): 39 s on 16 vCPUs (AMD EPYC).", "r²SCAN relaxation in a fixed cell, 2 runs (12 k-points): 2.4 min (80 atoms, 6 steps) and 2.6 min (79 atoms, 5 steps) on 16 vCPUs (AMD EPYC).", "r²SCAN single point, 5 runs: from 47 s (20 atoms, 400 k-points) to 9.9 min (79 atoms, 100 k-points) on 16 vCPUs (AMD EPYC), summing to 18 min.", "r²SCAN single point (20 atoms, 48 k-points): 31 s on 4 vCPUs (AMD EPYC).", "Together these used 6.4 vCPU-hours.", "Its runs, timed or not, include those on the perfect crystal, but not any shared ones behind its element's energy."]}}